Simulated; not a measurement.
{"subject": "InAs with Al on 1.56% of the In sites (2.8×10²⁰ cm⁻³)", "series": ["Dopants on 1.56% of the In sites of InAs (2.8×10²⁰ cm⁻³)", "Al on In in InAs"], "host": {"name": "InAs", "space_group": "F-43m", "conventional_vectors_ang": {"a": [6.082, 0.0, 0.0], "b": [0.0, 6.082, 0.0], "c": [0.0, 0.0, 6.082]}, "about": "Its lattice was relaxed beforehand in our DFT code, with r²SCAN+rVV10.", "conduction_edge_at": "Γ", "valence_edge_at": "Γ"}, "cell": {"about": "One neutral dopant in a periodic cell with the undoped lattice, so the dopants form an ordered array, all of them substitutional, with no pairs, clusters or compensating defects. It doesn't show whether so much can be dissolved, or how much of it would be active in a real sample. In particular, one neutral dopant can't form a negative DX centre by taking another's electron.", "formula": "In63As64Al", "nearest_dopants_apart_ang": 17.2, "vectors_ang": [[0.0, 12.165, 12.165], [12.165, 0.0, 12.165], [12.165, 12.165, 0.0]]}, "structure": {"method": "r²SCAN in VASP 6.6.1 (our patched build), on a k-mesh of 3×3×3, through Γ, with our own optimiser. PBEsol first relaxed 6 starts with no symmetry in a cell of 64 atoms: the dopant on its site, with its neighbours moved out or in, with a bond broken in either of two ways, and shaken. r²SCAN then relaxed the lowest few there, each with the symmetry that it nearly had, and the best once more with no symmetry and a bond stretched. The lowest, and up to three others that might be lower at this concentration, were then relaxed in this cell. A form with less symmetry is taken only if it's lower by about 0.03 eV. In r²SCAN, a dopant whose valence differs from the replaced atom's began with a moment, and unless one is given lost it, or was lower without it. A hybrid's own relaxation, which wasn't run, might trap a carrier that this leaves free.", "site": "In site, beside 4 As", "point_group": "-43m", "keeps_the_site's_symmetry": true, "dopant's_move_ang": 0.0, "bonds_ang": ["As 2.486", "As 2.486", "As 2.486", "As 2.486"], "the_replaced_atom's_bonds_ang": ["As 2.634", "As 2.634", "As 2.634", "As 2.634"], "atoms_near_the_dopant_ang": ["Al 0.000 0.000 0.000", "As 1.435 -1.435 -1.435", "As -1.435 1.435 -1.435", "As -1.435 -1.435 1.435", "As 1.435 1.435 1.435"]}, "lattice_strain": {"method": "r²SCAN in VASP 6.6.1 (our patched build): the doped cell's stress, less the undoped cell's and corrected for the plane waves' cutoff and the forces left on its atoms, over the host's stiffness. This is the strain that would free the cell, to first order, averaged over the dopant's orientations. It includes the free carriers' own effect. The bands below are at the undoped lattice, and the gap's further change is the undoped host's under this strain, in r²SCAN.", "known_error": "Against measured lattices, for 17 dopants in Si, Ge, diamond, GaAs, GaSb and two oxides, the median error in the strain over the dopants' density was 0.25 Å³, or 9%, with every sign right, which passed our check. In those oxides, Nb's in SrTiO₃ was 1% too large, and Sn's in In₂O₃ 37% too small. It has no layered host.", "mean_linear_strain_percent": -0.115, "linear_strain_over_the_dopants'_density_ang3": -4.14, "gap's_further_change_eV": 0.019}, "bands": {"method": "Each method is a self-consistent run in VASP 6.6.1 (our patched build) on the structure above, with a Gaussian smearing of 0.08 eV and no spin–orbit coupling. Our own script unfolds its orbitals by projecting them on the host's Bloch states. A doped cell's band edge is where most of the weight of the host's edge state has gone, so the dopant's own states may lie in the gap beyond it. Where the dopant splits degenerate states, an edge or valley is the mean of those that fold onto one k-point of the cell. Changes are from the same cell with no dopant, and an edge's own shift is against the mean potential at the cores of the host's atoms beyond the dopant's neighbours. A share on an atom is that of the weight within all the atoms' spheres. Carriers count as free where over half of their orbital (or 35%, if that gives a whole number of them) lies on the host's few states nearest the edge, or nearly all on its nearest dozen, and the edge itself holds some. Two filled orbitals that share one such state evenly count as one. The plane waves reach 330 eV, with the PAW files Al_GW, As_GW and In_d_GW. The array folds host states near the conduction edge onto each other, and the dopant's self-consistent potential mixes them. The scattering potential is the root-mean-square matrix element between those that first become nearly level, about 1.25 eV from the edge and 0.45 Å⁻¹ apart, times the cell's volume. Where a second band is nearly level at the same wavevector, the mean includes the element with it too, which may be zero by symmetry. In the Born approximation the rate of scattering between them goes as its square. It isn't a mobility, and says nothing of scattering between other states. It's left out where the dopant mixes them strongly with further levels.", "known_error": "For 11 isovalent dopants in tetrahedral hosts and In₂O₃, HSE06's change of gap, with the lattice free, always had the measured sign, and a median error of 0.02 eV, or 18% (15 to 34% in the meta-GGAs). It missed our check on the differences between one host's dopants. In our tests on F in ZnO and Al in Si, a cutoff of 620 eV with finer grids moved the meta-GGAs' change of gap, Fermi level and mass by at most 1%. For Al in 54 atoms of Si, a finer k-mesh moved HSE06's by 3%, 1% and under 1%. The array's shape matters. For 147 dopants in two shapes of cell, scaled to one concentration, r²SCAN's change of gap differed by a median of 0.012 eV (28% of it), and for one in ten by over 0.04 eV, or more than its own size. ", "r²SCAN, a meta-GGA": {"k_mesh": "3×3×3, through Γ", "spin": "It was run without spin.", "outcome": "It gives no free carriers.", "gap_change_eV": 0.015, "conduction_edge": {"shift_eV": 0.005, "weight_kept_percent": 100, "on_the_dopant_percent": 0.5}, "valence_edge": {"shift_eV": -0.01, "weight_kept_percent": 99, "on_the_dopant_percent": 0.1}, "conduction_band_at_the_level_that_one_electron_for_each_dopant_would_reach": {"slope_over_the_undoped_band's": 1.0, "at_each_pair_of_k_points": [1.0, 0.99, 1.0, 1.0], "with_only_the_seven_nearest_put_down_to_the_array": 1.0, "with_the_array's_own_slowing": 0.99, "weight_kept_percent": 100, "on_the_dopant_percent": 0.5, "mostly_in_its_shell": "s", "on_the_replaced_atom_when_undoped_percent": 1.0}, "scattering_potential_for_electrons_eV_ang3": 28.0}, "TASK, a meta-GGA made for band gaps": {"k_mesh": "3×3×3, through Γ", "spin": "It was run without spin.", "outcome": "It gives no free carriers.", "gap_change_eV": 0.021, "conduction_edge": {"shift_eV": 0.01, "weight_kept_percent": 100, "on_the_dopant_percent": 0.5}, "valence_edge": {"shift_eV": -0.011, "weight_kept_percent": 99, "on_the_dopant_percent": 0.1}, "conduction_band_at_the_level_that_one_electron_for_each_dopant_would_reach": {"slope_over_the_undoped_band's": 0.99, "at_each_pair_of_k_points": [0.99, 0.99, 0.99, 0.99], "with_only_the_seven_nearest_put_down_to_the_array": 0.99, "with_the_array's_own_slowing": 0.99, "weight_kept_percent": 99, "on_the_dopant_percent": 0.5, "on_the_replaced_atom_when_undoped_percent": 0.9}, "scattering_potential_for_electrons_eV_ang3": 30.0}, "LAK, a meta-GGA made for gaps and bonding": {"k_mesh": "3×3×3, through Γ", "spin": "It was run without spin.", "outcome": "It gives no free carriers.", "gap_change_eV": 0.011, "conduction_edge": {"shift_eV": 0.003, "weight_kept_percent": 100, "on_the_dopant_percent": 0.5}, "valence_edge": {"shift_eV": -0.009, "weight_kept_percent": 99, "on_the_dopant_percent": 0.1}, "gap_between_the_cell's_filled_and_empty_bands_at_the_k_points_run_eV": 0.6, "conduction_band_at_the_level_that_one_electron_for_each_dopant_would_reach": {"slope_over_the_undoped_band's": 1.0, "at_each_pair_of_k_points": [1.0, 0.99, 1.0, 1.0], "with_only_the_seven_nearest_put_down_to_the_array": 1.0, "with_the_array's_own_slowing": 0.99, "weight_kept_percent": 100, "on_the_dopant_percent": 0.6, "mostly_in_its_shell": "s", "on_the_replaced_atom_when_undoped_percent": 0.9}, "scattering_potential_for_electrons_eV_ang3": 30.0}, "no_result": {"HSE06": "It wasn't run in this cell."}}, "run_times": ["PBEsol relaxation of a doped cell in VASP, 6 runs (64 atoms): 139 to 539 s each on 8 vCPUs (AMD EPYC, Intel Xeon).", "r²SCAN relaxation of a doped cell in VASP (64 atoms): 639 s on 16 vCPUs (Intel Xeon).", "r²SCAN relaxation of a doped cell in VASP, 2 runs (64 to 128 atoms): 2,128 to 2,364 s each on 32 vCPUs (AMD EPYC, Intel Xeon).", "r²SCAN bands of the doped cell in VASP (128 atoms): 3,575 s on 32 vCPUs (AMD EPYC).", "r²SCAN bands of the undoped cell in VASP (128 atoms): 3,696 s on 32 vCPUs (AMD EPYC).", "TASK bands of the doped cell in VASP (128 atoms): 4,403 s on 32 vCPUs (AMD EPYC).", "TASK bands of the undoped cell in VASP (128 atoms): 4,519 s on 32 vCPUs (AMD EPYC).", "LAK bands of the doped cell in VASP (128 atoms): 3,473 s on 32 vCPUs (Intel Xeon).", "LAK bands of the undoped cell in VASP (128 atoms): 5,405 s on 32 vCPUs (AMD EPYC).", "r²SCAN stress of the doped cell in VASP (128 atoms): 3,741 s on 32 vCPUs (AMD EPYC).", "r²SCAN stress of the undoped cell in VASP (128 atoms): 3,291 s on 32 vCPUs (AMD EPYC)."]}